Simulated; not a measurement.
{"formula": "TbPd2Si2", "space_group": "I4/mmm", "property": "Bader charges", "method": {"name": "r²SCAN, with Bader's analysis of the density", "program": "our DFT code", "known_error": "In our tests on ten compounds of lanthanides with 4f in the core, our DFT code's charge on the lanthanide was 0.03 to 0.08 e higher than VASP's, and no other element's differed by more."}, "notes": ["A Bader charge is not an oxidation state: in a salt it's usually smaller, and in an alloy it also counts how the atoms share the space.", "Our own script averages the atoms' charges, and gives any maximum of the density on a bond between two like atoms of a non-metal or metalloid to those atoms.", "Electrons between the atoms, as in an electride, count as an atom's unless the density has a maximum there.", "The remaining notes are on the crystal's structure and ground state.", "Tb is calculated as trivalent, with its 4f electrons held in the core, so their moment and levels are left out. Its PAW file is pslibrary's, regenerated with an added f projector that was set by agreement with VASP."], "structure": {"cell": {"a": 4.141, "c": 9.904}, "sites": [["Tb", "2a", 0, 0, 0], ["Pd", "4d", 0, 0.5, 0.25], ["Si", "4e", 0, 0, 0.3827]], "relaxed_in": "r²SCAN", "starting_structure": "a measured one from the Crystallography Open Database"}, "values": {"mean_charges_e": {"Tb": 1.67, "Pd": -0.83, "Si": -0.01}, "mean_basin_volumes_Å3": {"Tb": 16.6, "Pd": 18.7, "Si": 15.5}}, "ground_state": {"method": "r²SCAN", "program": "our DFT code", "energy_above_hull_meV_per_atom": 0, "magnetic_order_without_4f_moments": "none"}, "run_times": {"this_property": ["Our DFT code, r²SCAN single point with Bader charges (5 atoms, 1,125 k-points): 14 s on 4 vCPUs (AMD EPYC)."]}}